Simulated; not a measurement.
{"formula": "CaAgIn", "space_group": "Imm2", "property": "Bader charges", "method": {"name": "r²SCAN, with Bader's analysis of the density", "program": "our DFT code", "known_error": "In our tests on over 100 crystals, our DFT code's and VASP's mean charges of an element differed by 0.01 e in the median, and by about 0.3 e at most, in perchlorates, where our DFT code's match a calculation with all the electrons."}, "notes": ["A Bader charge is not an oxidation state: in a salt it's usually smaller, and in an alloy it also counts how the atoms share the space.", "Our own script averages the atoms' charges, and gives any maximum of the density on a bond between two like atoms of a non-metal or metalloid to those atoms.", "Electrons between the atoms, as in an electride, count as an atom's unless the density has a maximum there."], "values": {"mean_charges_e": {"Ca": 1.4, "Ag": -0.83, "In": -0.56}, "mean_basin_volumes_Å3": {"Ca": 15.4, "Ag": 28.7, "In": 30.7}}, "structure": {"cell": {"a": 4.832, "b": 7.577, "c": 8.174}, "sites": [["Ca", "2a", 0, 0, 0], ["Ca", "2b", 0, 0.5, 0.0939], ["Ag", "4d", 0, 0.1992, 0.3808], ["In", "4d", 0, 0.3025, 0.7099]], "relaxed_in": "r²SCAN", "starting_structure": "a calculated one from the Open Quantum Materials Database"}, "ground_state": {"method": "r²SCAN", "program": "our DFT code", "energy_above_hull_meV_per_atom": 0, "magnetic_order": "none"}, "run_times": {"this_property": ["Our DFT code, r²SCAN single point with Bader charges (6 atoms, 576 k-points): 33 s on 4 vCPUs (AMD EPYC)."]}}